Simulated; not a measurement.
{"formula": "Cu6OF11", "space_group": "P1", "property": "electric field gradients and quadrupole couplings", "method": {"name": "r²SCAN", "program": "dft", "known_error": "In our tests on 74 crystals, none a known magnet or with a U, 83 quadrupole couplings lay typically 10% from the measured ones, but small ones can be far off, and in four salts with nearly degenerate d orbitals Fe's Mössbauer splittings were mostly 1.6 to 3 times too large."}, "notes": ["The gradients are for atoms at rest. Vzz is the tensor's principal value of largest size. A coupling is the size of eQVzz/h, for the isotope's tabulated quadrupole moment Q (Stone, IAEA, INDC(NDS)-0833, 2021). A site's number counts its element's sites in the structure's order.", "The gradients are those of the magnetic state, whose order, uneven filling of the orbitals or slight distortion can give a site a gradient or an asymmetry that the structure's symmetry forbids. Where it makes a site's atoms differ, the largest is given. An NQR line leaves out the hyperfine field of that order, which would split it.", "The remaining notes are on the crystal's structure and ground state.", "r²SCAN can choose the wrong magnetic order, or give one to a crystal that really has none."], "caution": "Some of these results are doubtful; see the notes after them.", "values": {"sites": {"Cu1": {"Vzz_1e21_V_per_m2": -8.86, "asymmetry": 0.09, "Vzz_axis": "towards a neighbouring O", "isotope": "63Cu", "quadrupole_coupling_size_MHz": 47.2, "highest_NQR_line_MHz": 23.6}, "Cu2": {"Vzz_1e21_V_per_m2": -20.3, "asymmetry": 0.21, "Vzz_axis": "at 89° to its shortest bond (to F)", "isotope": "63Cu", "quadrupole_coupling_size_MHz": 108, "highest_NQR_line_MHz": 54.3}, "Cu3": {"Vzz_1e21_V_per_m2": -18.4, "asymmetry": 0.32, "Vzz_axis": "at 88° to its shortest bond (to O)", "isotope": "63Cu", "quadrupole_coupling_size_MHz": 97.6, "highest_NQR_line_MHz": 49.7}, "Cu4": {"Vzz_1e21_V_per_m2": -19.5, "asymmetry": 0.19, "Vzz_axis": "at 87° to its shortest bond (to F)", "isotope": "63Cu", "quadrupole_coupling_size_MHz": 104, "highest_NQR_line_MHz": 52.1}, "Cu5": {"Vzz_1e21_V_per_m2": -19.3, "asymmetry": 0.18, "Vzz_axis": "at 88° to its shortest bond (to F)", "isotope": "63Cu", "quadrupole_coupling_size_MHz": 103, "highest_NQR_line_MHz": 51.7}, "Cu6": {"Vzz_1e21_V_per_m2": -13.3, "asymmetry": 0.33, "Vzz_axis": "at 89° to its shortest bond (to O)", "isotope": "63Cu", "quadrupole_coupling_size_MHz": 70.7, "highest_NQR_line_MHz": 36.0}, "O": {"Vzz_1e21_V_per_m2": -16.6, "asymmetry": 0.68, "isotope": "17O", "quadrupole_coupling_size_MHz": 10.3, "highest_NQR_line_MHz": 2.86}, "F1": {"Vzz_1e21_V_per_m2": 12.0, "asymmetry": 0.87}, "F2": {"Vzz_1e21_V_per_m2": 12.2, "asymmetry": 0.78}, "F3": {"Vzz_1e21_V_per_m2": 11.7, "asymmetry": 0.81}, "F4": {"Vzz_1e21_V_per_m2": 11.9, "asymmetry": 0.86}, "F5": {"Vzz_1e21_V_per_m2": 12.8, "asymmetry": 0.71}, "F6": {"Vzz_1e21_V_per_m2": 11.9, "asymmetry": 0.81}, "F7": {"Vzz_1e21_V_per_m2": 14.5, "asymmetry": 0.51}, "F8": {"Vzz_1e21_V_per_m2": 12.0, "asymmetry": 0.78}, "F9": {"Vzz_1e21_V_per_m2": 11.8, "asymmetry": 0.73}, "F10": {"Vzz_1e21_V_per_m2": 13.3, "asymmetry": 0.65}, "F11": {"Vzz_1e21_V_per_m2": -11.1, "asymmetry": 0.5}}}, "structure": {"cell": {"a": 5.613, "b": 5.909, "c": 7.024, "alpha": 74.38, "beta": 72.2, "gamma": 66.95}, "sites": [["Cu", "1a", 0, 0, 0], ["Cu", "1a", 0.0078, 0.0143, 0.4876], ["Cu", "1a", 0.3151, 0.3839, 0.1505], ["Cu", "1a", 0.3309, 0.3501, 0.6534], ["Cu", "1a", 0.6752, 0.6735, 0.8266], ["Cu", "1a", 0.6922, 0.685, 0.3167], ["O", "1a", 0.0283, 0.6718, 0.1655], ["F", "1a", 0.0814, 0.1108, 0.1975], ["F", "1a", 0.2407, 0.2817, 0.4403], ["F", "1a", 0.3267, 0.7383, 0.4722], ["F", "1a", 0.3576, 0.9561, 0.8422], ["F", "1a", 0.4062, 0.4445, 0.8596], ["F", "1a", 0.5976, 0.5962, 0.1123], ["F", "1a", 0.631, 0.096, 0.135], ["F", "1a", 0.692, 0.295, 0.5039], ["F", "1a", 0.7617, 0.7626, 0.5412], ["F", "1a", 0.9238, 0.9267, 0.7806], ["F", "1a", 0.9769, 0.3708, 0.8176]], "relaxed_in": "r²SCAN", "starting_structure": "a calculated one from the Materials Project"}, "ground_state": {"method": "r²SCAN", "program": "dft", "energy_above_hull_meV_per_atom": 38, "magnetic_order": "ferrimagnetic", "kind_of_order_is_decided_in_this_method": false}, "notes_on_the_results": {"notes": ["By Löwdin's projections, Cu2's d orbitals hold 9.17 electrons, and dxy + dx²−y² − (dxz + dyz)/2 − dz² is −0.72, with z along the axis of Vzz; Cu4's d orbitals hold 9.17 electrons, and dxy + dx²−y² − (dxz + dyz)/2 − dz² is −0.70, with z along the axis of Vzz; Cu5's d orbitals hold 9.18 electrons, and dxy + dx²−y² − (dxz + dyz)/2 − dz² is −0.71, with z along the axis of Vzz. These counts move charge from anions to cations, so they compare only between sites with like neighbours, and to about 0.03 electron. A positive imbalance makes Vzz more positive, but uneven p orbitals, which aren't counted, often outweigh it.", "Where the asymmetry is near 1, Vzz's sign and axis say little.", "The remaining notes are on the crystal's structure and ground state.", "The magnetic order is undecided, since the lowest states are too close to rank with confidence.", "Without a U, the gap in r²SCAN of a compound with moments on an open d shell can be several times too narrow."]}, "run_times": {"this_property": ["r²SCAN single point with electric field gradients (18 atoms, 224 k-points, spin-polarised): 2.5 min on 16 vCPUs (Intel Xeon).", "r²SCAN single point (18 atoms, 224 k-points, spin-polarised): 81 s on 16 vCPUs (AMD EPYC).", "Together these used 62 vCPU-minutes."]}}